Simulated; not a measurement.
{"formula": "Na2AgCaBr5", "space_group": "Cmc2_1", "property": "band gap", "method": {"name": "HSE06, without phonons or spin–orbit coupling, but for the values that name the coupling", "program": "dft"}, "caution": "The crystal's structure or ground state is in some doubt; see the notes after the results.", "structure": {"cell": {"a": 4.168, "b": 17.702, "c": 14.175}, "sites": [["Na", "4a", 0, 0.0722, 0], ["Na", "4a", 0, 0.1012, 0.3018], ["Ag", "4a", 0, 0.4243, 0.2148], ["Ca", "4a", 0, 0.2411, 0.612], ["Br", "4a", 0, 0.0808, 0.5909], ["Br", "4a", 0, 0.2381, 0.9763], ["Br", "4a", 0, 0.2676, 0.254], ["Br", "4a", 0, 0.4006, 0.6473], ["Br", "4a", 0, 0.4953, 0.3785]], "relaxed_in": "r²SCAN+rVV10", "starting_structure": "a calculated one from the Alexandria database"}, "values": {"band_gap_eV": 4.1, "gap_type": "direct", "valence_top_at": "Γ", "conduction_bottom_at": "Γ", "least_direct_gap_eV": 4.1, "band_gap_with_spin_orbit_eV": 4.07}, "ground_state": {"method": "r²SCAN+rVV10", "program": "dft", "energy_above_hull_meV_per_atom": 47, "band_gap_eV": 3.28, "magnetic_order": "none"}, "notes_on_the_results": {"notes": ["The gap with spin–orbit coupling is HSE06's, less the 0.03 eV that the coupling takes from the gap in r²SCAN on this structure.", "The remaining notes are on the crystal's structure and ground state.", "The crystal's relaxation moved far from the starting structure."], "on_the_method": {"known_error": "In our tests on ten ionic halides to which it gave 4 to 6 eV, HSE06 was 1.1 to 2.6 eV narrower than the measured band gap."}}, "run_times": {"this_property": ["HSE06 single point with band energies (18 atoms, 12 k-points, bands at 3 k-points): 26 s on 16 vCPUs (Intel Xeon).", "r²SCAN single point, 2 runs (18 atoms): 12 s (20 k-points) and 44 s (96 k-points) on 4 vCPUs (Intel Xeon).", "r²SCAN single point with band energies (18 atoms, 20 k-points, bands at 54 k-points): 22 s on 16 vCPUs (Intel Xeon).", "r²SCAN single point with band energies (18 atoms, 20 k-points, bands at 5 k-points): 19 s on 4 vCPUs (Intel Xeon).", "r²SCAN+SOC single point with band energies (18 atoms, 20 k-points, with a search for the band edges over many further k-points): 1.9 min on 16 vCPUs (Intel Xeon).", "Together these used 48 vCPU-minutes.", "Of these, the runs added for a study of the band edges with spin–orbit coupling (methods run: r²SCAN, r²SCAN+SOC) used 41 vCPU-minutes.", "A calculation may also rest on runs that weren't added for it."]}}